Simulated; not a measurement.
{"formula": "TiSe2", "space_group": "P-3m1", "property": "relaxed structure and ground state", "method": {"name": "r²SCAN+D3", "program": "dft", "in_general": "The crystal is relaxed with density functional theory in a plane-wave PAW code, using r²SCAN+D3, with spin. That is r²SCAN, a meta-GGA functional, with the D3(BJ) correction for dispersion forces. DFT starts from a learned potential's guess (PET-MAD or PET-OMat) where that lies near the starting structure, and from the starting structure too where the guess goes far. A few collinear magnetic orders are tried wherever a moment survives, and the relaxation keeps the starting symmetry unless such an order lowers it. All this is at 0 K, for perfectly ordered crystals, without zero-point energy, spin–orbit coupling or a Hubbard U. D3 adds an attraction between pairs of atoms, whose strength goes by their elements and their numbers of neighbours. It is used with Becke–Johnson damping and without its three-body term. D4 has one, but its pair terms differ too, since they depend on charges and have other fitted numbers. In the binding between layers, chains or molecules, that difference outweighed the triples in about half of 38 crystals that we compared. For some elements the pairs' strength can change abruptly with the number of neighbours, which put steps of up to 75 meV per atom in the energies of their measured crystals as we scaled the cells. Such steps turned up with Cr, Mn, Fe, Co, Ni, Ge, Mo, Tc, Ru, Pd, In, Sn, W, Re, Tl and Pb, though seldom with some of them."}, "structure": {"cell": {"a": 3.536, "c": 6.044}, "sites": [["Ti", "1a", 0, 0, 0], ["Se", "2d", "1/3", "2/3", 0.2515]], "relaxed_in": "r²SCAN+D3", "starting_structure": "a measured one from the Crystallography Open Database", "before_relaxation": {"space_group": "P-3m1", "cell": {"a": 3.548, "c": 5.998}, "sites": [["Ti", "1a", 0, 0, 0], ["Se", "2d", "1/3", "2/3", 0.25]]}}, "values": {"volume_Å3_per_atom": 21.82, "density_g_per_cm3": 5.22, "formation_energy_eV_per_atom": -1.295, "band_gap_eV": 0.0, "magnetic_order": "none"}, "measured": ["Measured at an unlisted temperature: a = 3.548 Å and c = 5.998 Å (Angewandte Chemie (German Edition) 60, 68, 1948; COD 1537860). The relaxed volume is 0.1% larger. In the measured cell, the relaxed fractional coordinates put every atom within 0.01 Å of its measured place."], "notes_on_the_results": {"notes": ["Relaxed TiSe₂: space group P-3m1, 3 atoms in the primitive cell, 21.82 Å³ per atom, 5.22 g/cm³", "Neighbours: Ti has 6 Se at 2.55 Å [TiSe₆ octahedron]. Se has 3 Ti at 2.55 Å. The shortest Ti–Ti distance is 3.54 Å.", "The strongest bonds, judged by their lengths, form layers, and the shortest contact between those is Se–Se at 3.63 Å.", "Formation energy: −1.295 eV per atom, from ω-Ti (space group P6/mmm; r²SCAN+D3 puts this form 22 meV per atom lower than hcp Ti) and trigonal Se (space group P3_121).", "Magnetism: no moments. No lower state came from starting with parallel spins.", "Band gap (r²SCAN+D3): none, as the valence and conduction bands overlap, by at least 0.39 eV. The density of states at the Fermi level, averaged over about 0.1 eV, is 0.18 per eV per atom."]}, "run_times": {"this_calculation": ["r²SCAN+D3 single point, 4 runs (3 atoms): from 3 s (576 k-points, light settings) to 12 s (576 k-points, spin-polarised, light settings) on 4 vCPUs (AMD EPYC), summing to 27 s.", "r²SCAN+D3 relaxation (3 atoms, 648 k-points, 9 steps): 27 s on 4 vCPUs (AMD EPYC).", "r²SCAN+D3 relaxation (3 atoms, 3,600 k-points, 6 steps): 15 s on 16 vCPUs (AMD EPYC).", "r²SCAN+D3 single point with band energies, 2 runs (3 atoms, 847 k-points): 4 s (bands at 26 k-points) and 8 s (bands at 348 k-points) on 4 vCPUs (AMD EPYC).", "r²SCAN+D3 single point with band energies (3 atoms, 847 k-points, bands at 1,356 k-points): 8 s on 16 vCPUs (Intel Xeon).", "s-dftd3, D3 dispersion energies at several volumes (3 atoms): 1 s on 4 vCPUs (AMD EPYC).", "Together these used 11 vCPU-minutes."]}}